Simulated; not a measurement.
{"property": "adsorption energy", "adsorbate": "GaMe3", "adsorbate_name": "trimethylgallium", "adsorbate_formula": "C3H9Ga", "surface": "bare W(110)", "series": ["Adsorption of compounds of Ga on bare W(110), changing the ligands", "Adsorption of the compounds MMe3 on bare W(110), changing the central atom M", "Adsorption of GaMe3 on the close-packed faces of bare metals, changing the metal", "Adsorption of GaMe3 on the metals, nitrides and oxides that meet in selective deposition, changing the surface"], "definition": "The energy of the slab with one adsorbate, less those of the relaxed clean slab and the free adsorbate, so that a negative one means binding. It has no zero-point, thermal or spin–orbit term.", "method": "Plane-wave PAW DFT, with a dipole correction and Gaussian smearing of 0.2 eV, extrapolated to none. r²SCAN+rVV10 relaxed the slabs at a cutoff of 570 eV with a Γ-centred 3×3 mesh. rev-vdW-DF2 and vdW-DF2 each relaxed the lowest structure and its references again, with no search of its own (so a looser form may be lower in it) and with the slab scaled to its own lattice, at 510 eV (570 for vdW-DF2). The free adsorbate is in a box, at Γ with 0.01 eV of smearing, relaxed from a conformer that the learned potential OrbMol chose. The DFT code's cutoffs are the middle of a smooth edge, and its single points have its search for lower electronic states. The slab's runs have no spin.", "slab": "The slab was cut from the bulk crystal, with 4 atomic layers. The lowest 2 are held at the bulk's places. Its cell has 64 W, and one adsorbate on one side, which is 0.88 per nm².", "search": "The learned potential PET-MAD with D3 and another learned potential proposed poses from 240 starts and 48 further moves. DFT took a few steps in 11 trials, and went on to relax 5. The search was for the whole molecule, and didn't look for its reactions, whose products may lie much lower. Starts were put in contact, so a barrier may lie between the gas and a structure here.", "known_errors": "Against 16 measured energies of NH₃ and small organic molecules on Cu, Ag, Au and Pt, r²SCAN+rVV10 failed our check. It missed them by 0.22 eV on average (31% of their mean), always binding too strongly, and changes between like cases by 0.22 eV (42%). The other methods' errors in the energies were 11% in rev-vdW-DF2, 34% in vdW-DF2 and 55% in RPBE (4 cases). None of those adsorbates had Ga. Against the RPA on its own structures, on Cu, Ru, Mo and TiN, r²SCAN+rVV10 bound molecules more strongly by 0.42 eV on average (44%, in 38 cases), and atoms and radicals by 0.45 eV (12%, in 17). rev-vdW-DF2 did so by 21% and 13%. In 70 random cases, two searches that were at least as thorough as this one differed by over 0.05 eV in five (by up to 1.2 eV, or about 50%), and in a sixth only one of them found a minimum with the molecule whole. So a lower structure is missed in a few per cent or more. In 25 cases, 1.3 to 2 times the area moved the energy by 0.02 eV on average (1%), and 0.19 at most. On ten metallic faces two more held layers moved CO's and O's energies by 0.06 eV on average (2%), and by 0.13 at most.", "adsorption_energy_eV": {"r²SCAN+rVV10": -2.04, "rev-vdW-DF2": -1.68, "vdW-DF2": null}, "why_null": {"vdW-DF2": "It didn't keep this form in that functional. It is split into C2H6Ga (bonded to the surface's W) and CH3 (bonded to the surface's W). Within the adsorbate 1 Ga–C bond opened."}, "agreement": "The 2 functionals agree on the sign. They span 0.36 eV, or 18% of r²SCAN+rVV10's value.", "lower_product_from_another_start": {"about": "So in r²SCAN+rVV10 the whole adsorbate is at best metastable. The barrier to this wasn't calculated and may be high, and other products may lie lower.", "binding": "It is split into CH3Ga (bonded to the surface's W) and 2 × CH3 (bonded to the surface's W). Within the adsorbate 2 Ga–C bonds opened.", "energy_from_the_same_zero_eV": {"r²SCAN+rVV10": -4.18, "rev-vdW-DF2": -3.68, "vdW-DF2": -2.15}}, "log10_of_the_desorption_rate_per_s": {"about": "Only an estimate, which takes the binding energy for the barrier. Its prefactor of 1e16 per second is assumed, and could be off by two or three powers of ten. Each 0.1 eV of error in the energy is about another, and r²SCAN+rVV10 mostly binds too strongly, so the true rate is probably higher, and may lie outside the range. A reaction may come first.", "150 °C": {"r²SCAN+rVV10": -8, "range_over_the_functionals": [-8, -4]}, "300 °C": {"r²SCAN+rVV10": -2, "range_over_the_functionals": [-2, 1]}}, "in_r²SCAN+rVV10": {"geometry": {"about": "A bond here is a distance within 0.4 Å of the sum of two covalent radii, or 0.3 Å with H.", "binding": "Its Ga is bonded to 3 W of the surface; 2 of its C are each bonded to 1 W of the surface; 2 of its H are each bonded to 1 W of the surface.", "bonds_to_the_surface": {"adsorbate Ga (which had bonds to 3 C) to surface W": {"ang": [2.73, 2.73, 2.75], "bond_index_ICOBI": [0.26, 0.34, 0.24]}, "adsorbate C (which had bonds to 1 Ga and 3 H) to surface W": {"ang": [2.38, 2.53], "bond_index_ICOBI": [0.34, 0.24]}, "adsorbate H (which had bonds to 1 C) to surface W": {"ang": [2.11, 2.23], "bond_index_ICOBI": [0.07, 0.05]}}, "height_of_its_lowest_Ga_over_the_outermost_W_ang": 2.18, "its_most_changed_bonds_free_and_adsorbed_ang": {"Ga–C": [[1.96, 2.12], [1.96, 2.059], [1.96, 1.975]], "C–H": [[1.093, 1.133], [1.092, 1.116], [1.093, 1.089], [1.09, 1.093]]}, "angles_free_and_adsorbed_deg": {"at its bonded Ga": [[119.9, 120.0, 120.1], [104.2, 105.1, 108.3]]}, "largest_move_in_the_slab_but_for_H_ang": {"W": 0.16}, "shortest_distance_to_its_periodic_images_ang": 6.21}, "parts_of_the_energy_eV": {"straining_the_slab": 0.31, "straining_the_adsorbate": 1.38, "between_its_periodic_images_without_the_slab": 0.0, "joining_the_two_in_those_shapes": -3.73}, "rVV10's_term_within_the_whole_eV": -0.59, "bader_charges_e": {"net_on_the_adsorbate's_atoms": -0.47, "at_its_closest_bonds_before_and_after": {"adsorbate Ga (which had bonds to 3 C)": [1.31, 0.84], "adsorbate C (which had bonds to 1 Ga and 3 H)": [-0.41, -0.52], "adsorbate H (which had bonds to 1 C)": [-0.01, -0.02], "surface W": [-0.06, 0.18]}}, "dipole_of_the_free_adsorbate_debye": 0.0, "work_function_clean_and_covered_eV": [4.99, 4.39], "d_band_centre_of_the_clean_site_from_the_fermi_level_eV": {"W": 0.0}, "other_relaxed_structures": [{"binding": "Its Ga is bonded to 3 W of the surface; 3 of its C are each bonded to 1 W of the surface; 1 of its H is bonded to 1 W of the surface.", "closest_bonds": ["adsorbate Ga (which had bonds to 3 C) to surface W, 2.69 Å", "adsorbate Ga (which had bonds to 3 C) to surface W, 2.73 Å"], "energy_from_the_same_zero_eV": -2.03}, {"binding": "Its Ga is bonded to 3 W of the surface; 2 of its C are each bonded to 1 W of the surface; 1 of its H is bonded to 1 W of the surface.", "closest_bonds": ["adsorbate Ga (which had bonds to 3 C) to surface W, 2.69 Å", "adsorbate Ga (which had bonds to 3 C) to surface W, 2.71 Å"], "energy_from_the_same_zero_eV": -2.02}], "structure": {"about": "In Å, from the slab's nearest atom, with z along the outward normal.", "cell_ang": [[10.951, 0.0, 0.0], [-3.65, 10.325, 0.0], [0.0, 0.0, 28.0]], "adsorbate": ["Ga 1.56 -1.01 2.03", "C -0.21 0.11 2.37", "H -1.00 0.62 1.75", "H 0.20 0.91 2.98", "H -0.77 -0.60 2.98", "C 1.03 -2.95 2.46", "H 0.20 -2.81 3.16", "H 1.91 -3.31 2.99", "H 0.69 -3.81 1.84", "C 2.84 -0.40 3.41", "H 3.12 0.65 3.25", "H 2.35 -0.49 4.38", "H 3.73 -1.01 3.39"], "nearest_atoms_of_the_slab": ["W 0.00 0.00 0.00", "W 0.89 -2.64 -0.05", "W -2.75 -0.03 -0.18", "W 1.83 -5.21 -0.19", "W 2.78 0.02 -0.18", "W -0.90 2.58 -0.19", "W -0.92 -5.20 -0.19", "W 3.68 -2.60 -0.17", "W -1.85 -2.63 -0.18", "W -3.64 2.55 -0.16"]}}, "as_the_other_functionals_relaxed_it": {"rev-vdW-DF2": {"lattice_longer_by_percent": 0.3, "binding": "Its Ga is bonded to 3 W of the surface; 2 of its C are each bonded to 1 W of the surface; 1 of its H is bonded to 1 W of the surface.", "bond_from_its_Ga_to_W_ang": 2.73}}, "orbital_levels_from_the_vacuum_eV": {"about": "An empty level within 1.2 eV of the vacuum is left out.", "r²SCAN+rVV10": {"free_adsorbate": {"highest_filled": -6.41}}}, "runs_below": "They are those on the slab with its adsorbate, and any that ran out of memory. The references' had like inputs, and are left out with their warnings. The first steps were stopped after six on purpose, which the DFT code can call a failure.", "run_times": ["relaxations with a learned potential, and not DFT (77 atoms): 30 s on one shared H100.", "search for poses with the learned potential PET-MAD-S 1.6.0 and D3 (77 atoms): 868 s on 16 vCPUs (AMD EPYC).", "r²SCAN+rVV10 first steps from several poses in the DFT code, 4 runs (77 atoms): 507 to 2,403 s each on 8 vCPUs (AMD EPYC).", "r²SCAN+rVV10 relaxation, 4 runs (77 atoms): 190 to 3,161 s each on 8 vCPUs (AMD EPYC).", "run in the DFT code that needed more memory, 2 runs: 329 to 585 s each on 8 vCPUs (AMD EPYC).", "r²SCAN+rVV10 single point (77 atoms): 440 s on 16 vCPUs (AMD EPYC).", "r²SCAN+rVV10 single point, 4 runs (77 atoms): 337 to 515 s each on 8 vCPUs (AMD EPYC).", "rev-vdW-DF2 relaxation, 2 runs (77 atoms): 508 to 1,064 s each on 8 vCPUs (AMD EPYC).", "rev-vdW-DF2 single point, 2 runs (77 atoms): 136 to 165 s each on 8 vCPUs (AMD EPYC).", "vdW-DF2 relaxation, 2 runs (77 atoms): 1,075 to 1,186 s each on 8 vCPUs (AMD EPYC).", "vdW-DF2 single point, 2 runs (77 atoms): 92 to 195 s each on 16 vCPUs (AMD EPYC, Intel Xeon)."]}